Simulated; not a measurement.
{"formula": "Mg4TiN4", "space_group": "P-1", "property": "relaxed structure and formation energy", "method": {"name": "r²SCAN", "program": "dft", "known_error": "On compounds other than oxides and halides in our tests, it missed measured formation enthalpies by 0.06 eV per atom and volumes by 1.6% on average. Its competing phases and elements may have used one too. Put on one zero, their energies agreed within 0.13 meV per atom in nine of ten, but about one magnetic run in fifty ended in another state."}, "notes": ["A learned potential took the relaxation's first steps, and DFT finished it. No distortion of lower symmetry was looked for, except any that an order of spins or orbitals brings, so the crystal may be unstable against one.", "The hull is built from a list of measured and predicted phases of these elements, in the same method. Most of those were relaxed by a learned potential and then loosely by DFT, which in a few left the potential's cell as it was.", "In our tests the cohesive energies of 22 transition metals missed by 0.4 eV per atom on average, and a compound carries its elements' errors in proportion.", "A label such as Mg1 counts that element's sites, in the structure's order.", "The formation energy is relative to hcp Mg, ω-Ti (lower in r²SCAN than its usual form) and N₂ molecules.", "Our list of phases has no other structure of this formula, so none was compared.", "The relaxed crystal is itself among the listed phases, one from the Materials Project.", "The gap in r²SCAN is typically 20 to 30% too narrow, by our tests."], "values": {"formation_energy_eV_per_atom": -1.174, "energy_above_hull_meV_per_atom": 34, "cohesive_energy_eV_per_atom": 4.58, "band_gap_eV": 2.23, "gap_is_direct": false, "least_direct_gap_eV": 2.38, "density_g_per_cm3": 3.13, "volume_Å3_per_atom": 11.87, "magnetic_order": "none", "dimensions_of_bonding": 3, "is_polar": false, "nearest_neighbours_Å": {"Ti–N": 1.89, "Mg–N": 2.05}, "neighbours": {"Mg1": "4 N (1 at 2.05, 2 at 2.09 and 1 at 2.15 Å) [MgN₄ tetrahedron, angles 96 to 122°]", "Mg2 and Mg3": "5 N at 2.12 to 2.36 Å [MgN₅ square pyramid]", "Mg4": "4 N at 2.10 to 2.20 Å [MgN₄, with angles of 88 to 124°]", "Ti": "4 N (1 at 1.89, 2 at 1.92 and 1 at 1.96 Å) [TiN₄ tetrahedron, angles 101 to 117°]", "N1, N2 and N4": "1 Ti at 1.92 to 1.96 Å and 5 Mg at 2.09 to 2.36 Å", "N3": "1 Ti at 1.89 Å and 3 Mg (1 at 2.05, 1 at 2.10 and 1 at 2.11 Å)"}, "shortest_distances_of_other_pairs_Å": {"Mg–Ti": 2.78, "Mg–Mg": 2.88}, "lowest_mixture_of_other_formulas": [{"formula": "Mg3N2", "space_group": "Ia-3", "share_of_atoms": 0.556, "formation_energy_eV_per_atom": -0.922, "structure_is_from": "the Materials Project"}, {"formula": "MgTiN2", "space_group": "R-3m", "share_of_atoms": 0.444, "formation_energy_eV_per_atom": -1.564, "structure_is_from": "the Materials Project"}], "energy_above_that_mixture_meV_per_atom": 34}, "structure": {"cell": {"a": 5.424, "b": 5.443, "c": 8.218, "alpha": 70.68, "beta": 83.59, "gamma": 68.87}, "sites": [["Mg", "2i", 0.2267, 0.3235, 0.2957], ["Mg", "2i", 0.2366, 0.5549, 0.9259], ["Mg", "2i", 0.242, 0.9793, 0.0867], ["Mg", "2i", 0.2548, 0.7401, 0.5028], ["Ti", "2i", 0.2222, 0.1072, 0.7301], ["N", "2i", 0.0063, 0.9148, 0.696], ["N", "2i", 0.01, 0.309, 0.8792], ["N", "2i", 0.3404, 0.3196, 0.5267], ["N", "2i", 0.4929, 0.8088, 0.8915]], "relaxed_in": "r²SCAN", "before_relaxation": {"source": "a calculated one from the Materials Project", "space_group": "P-1", "cell": {"a": 5.465, "b": 5.483, "c": 8.284, "alpha": 70.71, "beta": 83.61, "gamma": 68.93}, "sites": [["Mg", "2i", 0.2273, 0.3238, 0.2961], ["Mg", "2i", 0.2369, 0.5545, 0.9255], ["Mg", "2i", 0.2421, 0.9787, 0.087], ["Mg", "2i", 0.2546, 0.7402, 0.5028], ["Ti", "2i", 0.2222, 0.107, 0.7304], ["N", "2i", 0.0061, 0.915, 0.6958], ["N", "2i", 0.0101, 0.3094, 0.879], ["N", "2i", 0.3405, 0.3193, 0.5271], ["N", "2i", 0.4929, 0.8086, 0.8917]]}}, "notes_on_the_results": {"notes": ["Through its 4 to 5 N, each Mg shares edges with 2 to 7 Mg and 0 to 2 Ti, and corners with 6 to 8 Mg (Mg–N–Mg 89 to 173°) and 1 to 4 Ti. Through its 4 N, Ti shares edges with 3 Mg, and corners with 12 Mg.", "No moments survive from a start with parallel spins.", "The band gap is indirect, from the zone-boundary point k = (0.5, 0, −0.5) to Γ. The least direct gap lies at Γ. Here k is in the reciprocal axes of the conventional cell."]}, "run_times": {"relaxation_and_ground_state": ["The learned potential PET-MAD, first guess at the structure, which DFT may not use (18 atoms): 9 s on 4 vCPUs (AMD EPYC).", "r²SCAN single point, 2 runs (18 atoms): 15 s (60 k-points, spin-polarised) and 36 s (196 k-points) on 4 vCPUs.", "r²SCAN relaxation (18 atoms, 60 k-points, 5 steps): 9 s on 16 vCPUs (Intel Xeon).", "r²SCAN single point with band energies, 2 runs (18 atoms, 60 k-points): 7 s (bands at 29 k-points) and 12 s (bands at 190 k-points) on 16 vCPUs (AMD EPYC).", "r²SCAN single point with band energies (18 atoms, 60 k-points, bands at 15 k-points): 18 s on 4 vCPUs (Intel Xeon).", "Together these used 13 vCPU-minutes."]}}